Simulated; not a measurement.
{"formula": "La3EuHf4O14", "space_group": "R-3m", "property": "refractive index and optical absorption", "method": {"name": "r²SCAN by independent particles, moved to HSE06's gap, without excitons, local fields, phonons or spin–orbit coupling", "program": "dft", "known_error": "We have no test on magnets, and in our tests on 54 other crystals with direct gaps over 1.2 eV, it missed the refractive index measured below the gap by 3% on average."}, "notes": ["Spin–orbit coupling, which is left out, splits a partly filled f shell, and may change the gap and this spectrum markedly.", "The onsets share the error of HSE06's gap. We have no test on trivalent europium, whose empty 4f level may set the gap, and in our tests on three chalcogenides of divalent europium, whose gaps start from 4f levels, HSE06 was 1 to 1.5 eV narrower than the measured gap.", "The remaining notes are on the crystal's structure and ground state.", "r²SCAN puts Eu's filled 4f levels too high, which narrows the gap of a compound of divalent Eu or closes it, and its volume can be 5% too small. It also binds trivalent Eu too weakly, by about 0.6 eV for each Eu atom beyond its usual error, in our test against measurement.", "Beside the open 4f shell of trivalent Ce, Eu or Yb, the gap in r²SCAN usually opens at the 4f levels, and was 4 to 8 times too narrow in our tests on five oxides.", "r²SCAN can choose the wrong magnetic order, or give one to a crystal that really has none."], "caution": "Some of these results are doubtful; see the notes after them.", "structure": {"cell": {"a": 7.587, "c": 18.561}, "sites": [["La", "9d", 0.5, 0, 0.5], ["Eu", "3a", 0, 0, 0], ["Hf", "3b", 0, 0, 0.5], ["Hf", "9e", 0.5, 0, 0], ["O", "6c", 0, 0, 0.1212], ["O", "18h", 0.1372, 0.8628, 0.4436], ["O", "18h", 0.1379, 0.8621, 0.6933]], "relaxed_in": "r²SCAN", "starting_structure": "a guess, made by putting other elements into another crystal's structure, and relaxing or resizing it with learned potentials"}, "values": {"refractive_index_at_long_wavelengths": 1.96, "electronic_permittivity": 3.83, "refractive_index_at_589_nm": 1.99, "refractive_index_at_589_nm_by_polarisation": {"across c": 2.0, "along c": 1.98}, "birefringence_at_long_wavelengths": 0.008, "birefringence_at_589_nm": 0.017, "abbe_number": 34, "onset_of_direct_absorption_at_1_per_μm_eV": 3.01, "onset_above_band_gap_eV": 0.07, "onset_of_direct_absorption_at_10_per_μm_eV": 7.71, "direct_absorption_at_589_nm_per_μm": 0, "efficiency_of_an_ideal_solar_cell_0.5_μm_thick_by_direct_absorption_percent": 3.4}, "ground_state": {"method": "r²SCAN", "program": "dft", "energy_above_hull_meV_per_atom": 0, "magnetic_order": "ferromagnetic", "kind_of_order_is_decided_in_this_method": false}, "notes_on_the_results": {"notes": ["Every transition is moved up by 2.24 eV, which makes the least direct gap 2.95 eV, as in HSE06. That is also its band gap, to within 0.02 eV.", "The transition across r²SCAN's least direct gap, at Γ, is forbidden or nearly so: its Kane energy 2|p|²/m is under 0.01 eV. No transition at that point up to 3.0 eV higher has a mean Kane energy of 1 eV.", "Some polarisation reaches 1 per μm at 3.01 eV, but from 3.14 to 3.32 eV none does, and only at 3.42 eV do they all. By axis, it is first reached at 3.01 eV across c and 3.42 eV along c. In between, the strongest absorption falls back to 0.36 per μm, at 3.20 eV.", "Up to 10 eV, the mean ε₂, smoothed by 0.1 eV, has peaks of 0.41 at 3.7 eV, 0.22 at 6.1 eV and 6.5 at 9.3 eV.", "Sunlight (AM1.5G) offers 2.2 mA/cm² above the band gap of 2.94 eV, of which a film 500 nm thick on a mirror, with no reflection at its front, absorbs 1.4. With only the radiative loss of a perfect absorber with that gap, a film's efficiency would be 3.4%. That is as uncertain as the absorption near the edge.", "The shift exceeds the gap that it corrects, so the strength of the absorption near the edge is uncertain. Where that absorption is strong, the index is uncertain too, even at long wavelengths. In a magnet one shift for all transitions is crude, and those within an ion's own shell, which colour many such crystals, are missing. r²SCAN misplaces the f levels of La and Eu, so the transitions from or to them are unreliable.", "A weaker band lies below the main absorption, and the onset at 1 per μm may be either's.", "The remaining notes are on the crystal's structure and ground state.", "Its Eu has a moment of about 6 μB, which marks it as trivalent, or nearly so. The real trivalent ion has no moment in its ground state, since its orbital moment, which is left out here, cancels its spin. r²SCAN also puts its one empty majority-spin 4f level at or just above the Fermi level, which closes any real gap or makes it far too narrow.", "The magnetic order is undecided, since the lowest states are too close to rank with confidence. The spins lie 7.6 Å or more apart and hardly couple, so they would be paramagnetic at all but the lowest temperatures.", "The gap depends on the order: in r²SCAN and on the same k-points, another state, with opposed spins and no net moment, has a gap that is 0.07 eV wider."]}, "run_times": {"this_property": ["HSE06 single point with band energies (22 atoms, 3×3×3 k-mesh, bands at 4 k-points, spin-polarised): 77 s on 16 vCPUs (Intel Xeon).", "r²SCAN single point with independent-particle optics (22 atoms, 128 k-points, 257 bands, k·p interpolation between the k-points, spin-polarised): 2.0 min on 16 vCPUs (Intel Xeon).", "r²SCAN single point with independent-particle optics (22 atoms, 128 k-points, 1 k-point for the optics, 97 empty bands, spin-polarised): 64 s on 16 vCPUs (Intel Xeon).", "Together these used 70 vCPU-minutes."]}}